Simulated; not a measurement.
{"series": "IrCl(CO)3* + AlH2* → Ir(CO)3* + AlH2Cl*, on the clean faces of conductors", "what_changes": "the face", "about": "These values are gathered from the members' own records, and the series may have further members that aren't given here. A pair of members is compared in the methods that have both. The methods disagree on it if two put it in opposite orders, each by more than any stated margin, and it's otherwise too close to tell if one is within that margin. Signs are counted likewise. A percentage is null where the mean size is within the margin. Agreement between methods doesn't show that they're right.", "quantities": [{"quantity": "the reaction's energy, in eV", "methods_and_checks": ["Plane-wave PAW DFT. rev-vdW-DF2 made the structures and vibrations, from starts that learned potentials proposed, and r²SCAN+rVV10, optB88-vdW and RPBE are single points on those structures. optB88-vdW is close kin to rev-vdW-DF2, so their agreement shows little, and RPBE has no dispersion, so it binds large fragments too weakly. A star marks what is adsorbed. Each fragment is alone in its cell on a clean face, where a film that grows is crowded and rough. Energies are electronic, with no zero-point energy unless they say so. Against 9 binding energies of H, O and small molecules on Ru, Rh and Ir, derived from measurements, the mean absolute error was 0.33 eV (29% of the mean size) in rev-vdW-DF2, 0.49 (43%) in r²SCAN+rVV10, 0.33 (29%) in optB88-vdW and 0.29 (25%) in RPBE. In rev-vdW-DF2, all of them were too strong. RPBE's error is mostly that of NH₃ and two alkanes, which it binds too weakly or not at all. In rev-vdW-DF2, 7 differences between them of over 0.2 eV (0.61 on average) were 25% off, and 100% had the right sign. So rev-vdW-DF2 missed our pass mark (0.2 eV and 25%, with differences under 50% off and 85% right in sign). Trends between faces are barely tested. No measured case had a halogen, a precursor or a large ligand, or was on Mo or a compound. In all 26 whole reactions that were checked against tabulated enthalpies (of metal halides, carbonyls and RuO₄), all four methods put the way from the gaseous precursor to the film too far uphill, by a mean 1.6 to 1.9 eV a molecule (47% to 57% of the mean size). Their spread doesn't show this error, and how it's shared among the steps is unknown."], "members": [{"member": "Ir(111)", "note": "AlH2* is 0.24 eV higher in rev-vdW-DF2 in the lowest pose found with no bond past the usual limit. AlH2Cl* is 1.02 eV higher in rev-vdW-DF2 in the lowest pose found with no bond past the usual limit.", "rev-vdW-DF2": -1.23, "r²SCAN+rVV10": -1.28, "optB88-vdW": -1.23, "RPBE": -1.77}, {"member": "IrAl(110)", "note": "AlH2* is 0.77 eV higher in rev-vdW-DF2 in the lowest pose found with no bond past the usual limit. ", "rev-vdW-DF2": -1.41, "r²SCAN+rVV10": -1.53, "optB88-vdW": -1.4, "RPBE": -1.83}], "agreement": {"margin": 0.05, "all methods but RPBE": {"on_each_member's_sign": {"agree": 2, "disagree": 0}, "on_each_pair's_order": {"agree": 1, "disagree": 0}}, "all methods": {"on_each_member's_sign": {"agree": 2, "disagree": 0}, "on_each_pair's_order": {"agree": 1, "disagree": 0}}, "r²SCAN+rVV10 against rev-vdW-DF2": {"on_each_member's_sign": {"agree": 2, "disagree": 0}, "on_each_pair's_order": {"agree": 1, "disagree": 0}, "mean_difference": -0.085, "mean_absolute_difference_as_percent_of_the_mean_size": 6.4, "mean_absolute_difference_in_changes_between_members_as_percent_of_their_mean_size": 38.9}, "optB88-vdW against rev-vdW-DF2": {"on_each_member's_sign": {"agree": 2, "disagree": 0}, "on_each_pair's_order": {"agree": 1, "disagree": 0}, "mean_difference": 0.005, "mean_absolute_difference_as_percent_of_the_mean_size": 0.4, "mean_absolute_difference_in_changes_between_members_as_percent_of_their_mean_size": 5.6}, "RPBE against rev-vdW-DF2": {"on_each_member's_sign": {"agree": 2, "disagree": 0}, "on_each_pair's_order": {"agree": 1, "disagree": 0}, "mean_difference": -0.48, "mean_absolute_difference_as_percent_of_the_mean_size": 36.4, "mean_absolute_difference_in_changes_between_members_as_percent_of_their_mean_size": 66.7}}}, {"quantity": "the barrier, as the rise from the reactants to the highest of them, the top and the products, in eV", "methods_and_checks": ["Plane-wave PAW DFT. rev-vdW-DF2 made the structures and vibrations, from starts that learned potentials proposed, and r²SCAN+rVV10, optB88-vdW and RPBE are single points on those structures. optB88-vdW is close kin to rev-vdW-DF2, so their agreement shows little, and RPBE has no dispersion, so it binds large fragments too weakly. A star marks what is adsorbed. Each fragment is alone in its cell on a clean face, where a film that grows is crowded and rough. Energies are electronic, with no zero-point energy unless they say so. Against 15 barriers of small molecules on Ru, Rh, Ir and NiAl, derived from measurements (three are those of functionals that match molecular beams, one of them RPBE), the mean absolute error was 0.41 eV (46% of the mean size) in rev-vdW-DF2, 0.50 (55%) in r²SCAN+rVV10, 0.35 (39%) in optB88-vdW and 0.16 (18%) in RPBE. On average rev-vdW-DF2 put the 7 from the gas 0.56 eV (77%) too low, the 5 splittings on the surface 0.29 eV (31%) too low and the 3 recombinations 0.28 eV (22%) too high. In rev-vdW-DF2, 29 differences between them of over 0.2 eV (0.87 on average) were 58% off, and 86% had the right sign. So rev-vdW-DF2 missed our pass mark (0.2 eV and 25%, with differences under 50% off and 85% right in sign). RPBE met it. Trends between faces are barely tested. No measured case had a halogen, a precursor or a large ligand, or was on Mo or a silicide. In all 26 whole reactions that were checked against tabulated enthalpies (of metal halides, carbonyls and RuO₄), all four methods put the way from the gaseous precursor to the film too far uphill, by a mean 1.6 to 1.9 eV a molecule (47% to 57% of the mean size). Their spread doesn't show this error, and how it's shared among the steps is unknown."], "members": [{"member": "Ir(111)", "note": "AlH2* is 0.24 eV higher in rev-vdW-DF2 in the lowest pose found with no bond past the usual limit. AlH2Cl* is 1.02 eV higher in rev-vdW-DF2 in the lowest pose found with no bond past the usual limit.", "rev-vdW-DF2": 0.29, "r²SCAN+rVV10": 0.4, "optB88-vdW": 0.28, "RPBE": 0.35}, {"member": "IrAl(110)", "note": "On the lowest proposed path DFT couldn't converge this step's saddle, so the barrier is only an estimate, which may be too high or too low. AlH2* is 0.77 eV higher in rev-vdW-DF2 in the lowest pose found with no bond past the usual limit. ", "rev-vdW-DF2": 0.9, "r²SCAN+rVV10": 1.16, "optB88-vdW": 0.75, "RPBE": 0.8}], "agreement": {"margin": 0.05, "all methods but RPBE": {"on_each_member's_sign": {"agree": 2, "disagree": 0}, "on_each_pair's_order": {"agree": 1, "disagree": 0}}, "all methods": {"on_each_member's_sign": {"agree": 2, "disagree": 0}, "on_each_pair's_order": {"agree": 1, "disagree": 0}}, "r²SCAN+rVV10 against rev-vdW-DF2": {"on_each_member's_sign": {"agree": 2, "disagree": 0}, "on_each_pair's_order": {"agree": 1, "disagree": 0}, "mean_difference": 0.185, "mean_absolute_difference_as_percent_of_the_mean_size": 31.1, "mean_absolute_difference_in_changes_between_members_as_percent_of_their_mean_size": 24.6}, "optB88-vdW against rev-vdW-DF2": {"on_each_member's_sign": {"agree": 2, "disagree": 0}, "on_each_pair's_order": {"agree": 1, "disagree": 0}, "mean_difference": -0.08, "mean_absolute_difference_as_percent_of_the_mean_size": 13.4, "mean_absolute_difference_in_changes_between_members_as_percent_of_their_mean_size": 23.0}, "RPBE against rev-vdW-DF2": {"on_each_member's_sign": {"agree": 2, "disagree": 0}, "on_each_pair's_order": {"agree": 1, "disagree": 0}, "mean_difference": -0.02, "mean_absolute_difference_as_percent_of_the_mean_size": 13.4, "mean_absolute_difference_in_changes_between_members_as_percent_of_their_mean_size": 26.2}}}]}